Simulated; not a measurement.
{"series": "one dangling bond's passivants (at H161, a dangling bond on C, backed by three Si) in a stack of SiO₂ on 4H-SiC(11-20), by the passivant", "what_changes": "the passivant", "about": "These values are gathered from the members' own records, and the series may have further members that aren't given here. A pair of members is compared in the methods that have both. The methods disagree on it if two put it in opposite orders, each by more than any stated margin, and it's otherwise too close to tell if one is within that margin. Signs are counted likewise. A percentage is null where the mean size is within the margin. Agreement between methods doesn't show that they're right.", "quantities": [{"quantity": "the binding energy against the free atoms or radicals, in eV, with the Fermi level at mid-gap in 4H-SiC", "methods_and_checks": ["Plane-wave PAW DFT, with waves that fade out about a cutoff of 510 eV and end at 561, the one k-point (¼, ¼, ¼) and 0.01 eV of Gaussian smearing. The meta-GGA r²SCAN and the screened hybrid HSE06 each relaxed all the atoms, at a fixed lattice. The learned potential PET-MAD proposed the forms. Each defect is in its lowest held charge, and a group such as OH is whole unless a note says otherwise. A layer's band edges are calculated apart, in the same functional on a k-mesh, and lined up by the potential at its inner atoms. They are the bulk material's, and lack a thin layer's confinement, though a monolayer's are those of the lone sheet. A crystal's have r²SCAN's shift from spin–orbit coupling, which nothing else has, and a glass's lie in the tails of its bands. Against 10 measured activation energies of H₂'s reaction with dangling bonds and of the H's loss, with zero-point terms, HSE06 was 0.35 eV off on average (16% of their size). That missed our marks, but beat predicting no change between like cases. The others' mean misses were: HISS 0.36 eV (17%), r²SCAN 0.39 eV (18%). At the Si and Ge of a channel, its barriers counted from H₂ in the gas were on average 0.33 eV too low (21%), and its energies to free an H atom 0.48 eV too high (18%). Some of the measured barriers count from H₂ dissolved in the oxide, which could move that first error by 0.1 eV (6%) either way. Those are all in Si, SiGe, SiC or SiO₂, and no other material's, passivant's or step's energy was checked. r²SCAN's anharmonic X–H stretches were on average 2.6% from 12 measured ones, some of them on free surfaces. That failed our check, as it did no better between like cases than predicting no change. Against 10 measured levels of dangling bonds at Si and SiC under SiO₂, HSE06 was 0.58 eV off on average (28% of the gap). That failed our check, as it did no better between like cases than predicting no change. On Si its +1/0 levels were on average 0.31 eV too low (28%), and its 0/−1 levels 0.13 eV too high (12%). On SiC those of a C adatom over a second-layer C, which may not be the measured centre, were 2.01 eV too high (62%). On the hollow site, which was tried afterwards, its +1/0 level was 0.43 eV too low (13%), and its 0/−1 level 0.92 eV too high (28%). Against 46 measured levels of main-group defects in bulk crystals, placed in the middle of such stacks' channels, HSE06 gave a value for 43, and was 0.13 eV off on average (7% of the gap). That missed our marks, but beat predicting no change between like cases. Against 24 measured levels of transition metals placed likewise, HSE06 was 0.18 eV off on average (13% of the gap). That passed our check. Against 9 measured levels in insulators, which are less surely assigned, HSE06 gave a value for 7, and was 0.54 eV off on average (8% of the insulator's calculated gap), mostly too low. That missed our marks, but beat predicting no change between like cases. Against 36 measured valence offsets at insulators, HSE06 was 0.73 eV off on average (36% of their size), mostly too low. That missed our marks, but beat predicting no change between like cases. HSE06's isotropic hyperfine couplings were a median of 22% from 9 measured ones. That missed our marks, but beat predicting no change between like cases."], "members": [{"member": "F", "note": "The stack was built round an H atom at this site, so a larger passivant may have less room than one that was there as the insulator grew.", "HSE06": 3.62, "HISS": 3.61, "r²SCAN": 3.69}, {"member": "H", "HSE06": 4.47, "HISS": 4.49, "r²SCAN": 4.41}], "agreement": {"margin": 0.05, "all methods": {"on_each_member's_sign": {"agree": 2, "disagree": 0}, "on_each_pair's_order": {"agree": 1, "disagree": 0}}, "HISS against HSE06": {"on_each_member's_sign": {"agree": 2, "disagree": 0}, "on_each_pair's_order": {"agree": 1, "disagree": 0}, "mean_difference": 0.005, "mean_absolute_difference_as_percent_of_the_mean_size": 0.4, "mean_absolute_difference_in_changes_between_members_as_percent_of_their_mean_size": 3.5}, "r²SCAN against HSE06": {"on_each_member's_sign": {"agree": 2, "disagree": 0}, "on_each_pair's_order": {"agree": 1, "disagree": 0}, "mean_difference": 0.005, "mean_absolute_difference_as_percent_of_the_mean_size": 1.6, "mean_absolute_difference_in_changes_between_members_as_percent_of_their_mean_size": 15.3}}}, {"quantity": "the energy that passivation takes up, in eV, with atoms exchanged with their elements and the Fermi level at mid-gap in 4H-SiC", "methods_and_checks": ["Plane-wave PAW DFT, with waves that fade out about a cutoff of 510 eV and end at 561, the one k-point (¼, ¼, ¼) and 0.01 eV of Gaussian smearing. The meta-GGA r²SCAN and the screened hybrid HSE06 each relaxed all the atoms, at a fixed lattice. The learned potential PET-MAD proposed the forms. Each defect is in its lowest held charge, and a group such as OH is whole unless a note says otherwise. A layer's band edges are calculated apart, in the same functional on a k-mesh, and lined up by the potential at its inner atoms. They are the bulk material's, and lack a thin layer's confinement, though a monolayer's are those of the lone sheet. A crystal's have r²SCAN's shift from spin–orbit coupling, which nothing else has, and a glass's lie in the tails of its bands. Against 10 measured activation energies of H₂'s reaction with dangling bonds and of the H's loss, with zero-point terms, HSE06 was 0.35 eV off on average (16% of their size). That missed our marks, but beat predicting no change between like cases. The others' mean misses were: HISS 0.36 eV (17%), r²SCAN 0.39 eV (18%). At the Si and Ge of a channel, its barriers counted from H₂ in the gas were on average 0.33 eV too low (21%), and its energies to free an H atom 0.48 eV too high (18%). Some of the measured barriers count from H₂ dissolved in the oxide, which could move that first error by 0.1 eV (6%) either way. Those are all in Si, SiGe, SiC or SiO₂, and no other material's, passivant's or step's energy was checked. r²SCAN's anharmonic X–H stretches were on average 2.6% from 12 measured ones, some of them on free surfaces. That failed our check, as it did no better between like cases than predicting no change. Against 10 measured levels of dangling bonds at Si and SiC under SiO₂, HSE06 was 0.58 eV off on average (28% of the gap). That failed our check, as it did no better between like cases than predicting no change. On Si its +1/0 levels were on average 0.31 eV too low (28%), and its 0/−1 levels 0.13 eV too high (12%). On SiC those of a C adatom over a second-layer C, which may not be the measured centre, were 2.01 eV too high (62%). On the hollow site, which was tried afterwards, its +1/0 level was 0.43 eV too low (13%), and its 0/−1 level 0.92 eV too high (28%). Against 46 measured levels of main-group defects in bulk crystals, placed in the middle of such stacks' channels, HSE06 gave a value for 43, and was 0.13 eV off on average (7% of the gap). That missed our marks, but beat predicting no change between like cases. Against 24 measured levels of transition metals placed likewise, HSE06 was 0.18 eV off on average (13% of the gap). That passed our check. Against 9 measured levels in insulators, which are less surely assigned, HSE06 gave a value for 7, and was 0.54 eV off on average (8% of the insulator's calculated gap), mostly too low. That missed our marks, but beat predicting no change between like cases. Against 36 measured valence offsets at insulators, HSE06 was 0.73 eV off on average (36% of their size), mostly too low. That missed our marks, but beat predicting no change between like cases. HSE06's isotropic hyperfine couplings were a median of 22% from 9 measured ones. That missed our marks, but beat predicting no change between like cases."], "members": [{"member": "F", "note": "The stack was built round an H atom at this site, so a larger passivant may have less room than one that was there as the insulator grew.", "HSE06": -2.85, "HISS": -2.96, "r²SCAN": -2.83}, {"member": "H", "HSE06": -2.2, "HISS": -2.23, "r²SCAN": -2.08}], "agreement": {"margin": 0.05, "all methods": {"on_each_member's_sign": {"agree": 2, "disagree": 0}, "on_each_pair's_order": {"agree": 1, "disagree": 0}}, "HISS against HSE06": {"on_each_member's_sign": {"agree": 2, "disagree": 0}, "on_each_pair's_order": {"agree": 1, "disagree": 0}, "mean_difference": -0.07, "mean_absolute_difference_as_percent_of_the_mean_size": 2.8, "mean_absolute_difference_in_changes_between_members_as_percent_of_their_mean_size": 12.3}, "r²SCAN against HSE06": {"on_each_member's_sign": {"agree": 2, "disagree": 0}, "on_each_pair's_order": {"agree": 1, "disagree": 0}, "mean_difference": 0.07, "mean_absolute_difference_as_percent_of_the_mean_size": 2.8, "mean_absolute_difference_in_changes_between_members_as_percent_of_their_mean_size": 15.4}}}]}